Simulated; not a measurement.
{"formula": "Na3Ca2PaS6", "space_group": "C2/m", "property": "spin–orbit splittings at the band edges", "method": {"name": "r²SCAN with spin–orbit coupling", "program": "dft", "known_error": "In our tests on 11 semiconductors with no atom heavier than tellurium, r²SCAN's split-off energies were typically 5% under the measured ones (in Carrier and Wei, arXiv:cond-mat/0403409), while its gaps are usually too narrow, and its spin splittings have had only one test against measurement (Sakano et al., arXiv:1205.3005)."}, "notes": ["The bands, and so the gap, were made self-consistent with spin–orbit coupling, with no atom moved.", "The crystal has an inversion, which with time reversal keeps every level twofold, so no band's spins are split.", "Coordinates of k are in the reciprocal axes of the conventional cell.", "The remaining notes are on the crystal's structure and ground state.", "Few compounds of Pa have been made, so a missing competing phase is likelier than usual.", "The gap in r²SCAN is typically 20 to 30% too narrow, by our tests.", "With spin–orbit coupling a gap in r²SCAN is usually too narrow, so it needn't be nearer the real one than the gap without."], "structure": {"cell": {"a": 6.976, "b": 12.081, "c": 6.987, "beta": 109.54}, "sites": [["Na", "2a", 0, 0, 0], ["Na", "4g", 0, 0.3309, 0], ["Ca", "4h", 0, 0.1666, 0.5], ["Pa", "2d", 0, 0.5, 0.5], ["S", "4i", 0.2618, 0, 0.7271], ["S", "8j", 0.2343, 0.3424, 0.7304]], "relaxed_in": "r²SCAN", "starting_structure": "a calculated one from the Alexandria database"}, "values": {"r²SCAN_gap_without_the_coupling_eV": 2.4, "r²SCAN_gap_with_the_coupling_eV": 2.29, "valence_top_at": "near k = (0.35, 0.42, −0.27)", "conduction_bottom_at": "zone-boundary point k = (0, 0, 0.5)", "valence_spin_splitting_meV": 0, "valence_spin_splitting_coefficient_α_eV_Å": 0, "conduction_spin_splitting_meV": 0, "conduction_spin_splitting_coefficient_α_eV_Å": 0}, "ground_state": {"method": "r²SCAN", "program": "dft", "energy_above_hull_meV_per_atom": 0, "magnetic_order": "none"}, "notes_on_the_results": {"notes": ["Without the coupling, neither edge is a threefold level that lies clear of the other bands, so no split-off energy is given."]}, "run_times": {"this_property": ["r²SCAN+SOC single point with band energies (12 atoms, 32 k-points, with a search for the band edges over many further k-points): 12 s on 16 vCPUs (Intel Xeon)."]}}